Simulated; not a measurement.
{"formula": "Y2Ni4GeAs3", "space_group": "P-4m2", "property": "Bader charges", "method": {"name": "r²SCAN, with Bader's analysis of the density", "program": "our DFT code", "known_error": "In our tests on over 100 crystals, our DFT code's and VASP's mean charges of an element differed by 0.01 e in the median, and by about 0.3 e at most, in perchlorates, where our DFT code's match a calculation with all the electrons."}, "notes": ["Sites are numbered by element in the order of the structure's list, and are given only where an element's atoms differ by 0.05 e or more.", "A Bader charge is not an oxidation state: in a salt it's usually smaller, and in an alloy it also counts how the atoms share the space.", "Our own script averages the atoms' charges, and gives any maximum of the density on a bond between two like atoms of a non-metal or metalloid to those atoms.", "Electrons between the atoms, as in an electride, count as an atom's unless the density has a maximum there."], "values": {"mean_charges_e": {"Y": 1.75, "Ni": -0.28, "Ge": -0.17, "As": -0.74}, "charges_of_unlike_sites_e": {"Ni1": -0.15, "Ni2": -0.15, "Ni3": -0.41, "As1": -0.54, "As2": -0.84}, "mean_basin_volumes_Å3": {"Y": 14.9, "Ni": 13.4, "Ge": 16.5, "As": 19.2}}, "structure": {"cell": {"a": 4.055, "c": 9.583}, "sites": [["Y", "2g", 0, 0.5, 0.2462], ["Ni", "1a", 0, 0, 0], ["Ni", "1b", 0.5, 0.5, 0], ["Ni", "2g", 0, 0.5, 0.6266], ["Ge", "1c", 0.5, 0.5, 0.5], ["As", "1d", 0, 0, 0.5], ["As", "2g", 0, 0.5, 0.8684]], "relaxed_in": "r²SCAN", "starting_structure": "a calculated one from the Alexandria database"}, "ground_state": {"method": "r²SCAN", "program": "our DFT code", "energy_above_hull_meV_per_atom": 57, "magnetic_order": "none"}, "run_times": {"this_property": ["Our DFT code, r²SCAN single point with Bader charges (10 atoms, 576 k-points): 84 s on 4 vCPUs (Intel Xeon)."]}}